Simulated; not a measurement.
{"formula": "MnAl2SeS3", "space_group": "P1", "property": "effective masses", "method": {"name": "r²SCAN without spin–orbit coupling or phonons, as the bare bands' conductivity masses, averaged over each edge's carriers at 300 K", "program": "The DFT code and BoltzTraP2 26.3.1", "known_error": "We have no test on magnets or on bands as narrow as its holes', whose masses depend strongly on the functional, and whose real carriers often hop as small polarons."}, "notes": ["A carrier's mass is the harmonic mean over directions.", "The distance to the next band is the least at one k-point, among the states within 0.1 eV of the edge.", "The moments are held in their order, which a real crystal may have lost at 300 K. Another order, even of nearly the same energy, can halve or double a heavy mass.", "The remaining notes are on the crystal's structure and ground state.", "r²SCAN can choose the wrong magnetic order, or give one to a crystal that really has none."], "caution": "The crystal's structure or ground state is in some doubt; see the notes after the results.", "structure": {"cell": {"a": 5.494, "b": 5.559, "c": 6.439, "alpha": 114.6, "beta": 114.72, "gamma": 90.59}, "sites": [["Mn", "1a", 0, 0, 0], ["Al", "1a", 0.2317, 0.7437, 0.4864], ["Al", "1a", 0.4859, 0.5074, 0.9936], ["Se", "1a", 0.5993, 0.1332, 0.7198], ["S", "1a", 0.1279, 0.6185, 0.7367], ["S", "1a", 0.3711, 0.4015, 0.2495], ["S", "1a", 0.8603, 0.8577, 0.2496]], "relaxed_in": "r²SCAN", "starting_structure": "a calculated one from the Open Quantum Materials Database"}, "values": {"electron_mass_mₑ": 1.7, "electron_masses_by_direction_mₑ": {"at 2° from c": 1.0, "at 7° from the normal to the ac plane": 1.9, "at 20° from the normal to the bc plane": 4.1}, "electron_density_of_states_mass_mₑ": 1.6, "effective_density_of_conduction_states_at_300_K_per_cm3": 5.2e+19, "distance_to_the_next_conduction_band_of_its_spin_eV": 0.06, "hole_mass_mₑ": 3.8, "hole_masses_by_direction_mₑ": {"at 24° from [01−1]": 2.5, "at 2° from a": 4.1, "at 10° from the normal to the ac plane": 6.7}, "hole_density_of_states_mass_mₑ": 5.8, "effective_density_of_valence_states_at_300_K_per_cm3": 3.5e+20, "distance_to_the_next_valence_band_of_its_spin_eV": 0.17}, "ground_state": {"method": "r²SCAN", "program": "dft", "energy_above_hull_meV_per_atom": 4, "magnetic_order": "antiferromagnetic"}, "notes_on_the_results": {"notes": ["The magnetic cell is twice as large as the crystal's primitive cell. That folds the bands, so the next band can be the same one, brought from another wavevector.", "The remaining notes are on the crystal's structure and ground state.", "Without a U, the gap in r²SCAN of a compound with moments on an open d shell can be several times too narrow."]}, "run_times": {"this_property": ["r²SCAN single point with band energies, 6 runs (14 atoms, 147 k-points, spin-polarised): from 19 s (bands at 1 k-point) to 71 s (bands at 320 k-points) on 16 vCPUs (AMD EPYC), summing to 4.9 min.", "BoltzTraP2, band interpolation and Boltzmann transport (14 atoms, 14 bands, 596 irreducible k-points): 13 s on 4 vCPUs (AMD EPYC).", "Together these used 79 vCPU-minutes."]}}